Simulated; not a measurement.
{"formula": "Cs4Pa3UO12", "space_group": "Im-3m", "property": "electric field gradients and quadrupole couplings", "method": {"name": "r²SCAN", "program": "dft", "known_error": "In our tests on 74 crystals, none a known magnet or with a U, 83 quadrupole couplings lay typically 10% from the measured ones, but small ones can be far off, and in four salts with nearly degenerate d orbitals Fe's Mössbauer splittings were mostly 1.6 to 3 times too large."}, "notes": ["The gradients are for atoms at rest. Vzz is the tensor's principal value of largest size. A coupling is the size of eQVzz/h, for the isotope's tabulated quadrupole moment Q (Stone, IAEA, INDC(NDS)-0833, 2021). A site's number counts its element's sites in the structure's order.", "Spin–orbit coupling is left out, which can move the gradients at and beside Pa and U. In our tests it moved some heavy elements' by next to nothing, and Bi's in Bi₂Se₃ by over half.", "The gradients are those of the magnetic state, whose order, uneven filling of the orbitals or slight distortion can give a site a gradient or an asymmetry that the structure's symmetry forbids. Where it makes a site's atoms differ, the largest is given. An NQR line leaves out the hyperfine field of that order, which would split it.", "The remaining notes are on the crystal's structure and ground state.", "Few compounds of Pa have been made, so a missing competing phase is likelier than usual.", "A partly filled 5f shell has several states in r²SCAN, and a calculation can end in one that is up to 0.1 eV per atom above the lowest, with another gap and another ranking of the magnetic orders.", "The ground state's moments on uranium are the spins alone, without the orbital moments that spin–orbit coupling brings. The real moments on uranium, and their order, may be quite different, or they may vanish.", "r²SCAN puts the filled 5f levels of uranium too high and the empty ones too low, so the real gap may be much wider than r²SCAN's, as it was by 1.5 to 2 eV in our tests of three dioxides.", "With spin–orbit coupling a gap in r²SCAN is usually too narrow, so it needn't be nearer the real one than the gap without.", "r²SCAN can choose the wrong magnetic order, or give one to a crystal that really has none."], "caution": "The crystal's structure or ground state is in some doubt; see the notes after the results.", "values": {"sites": {"Cs": {"Vzz_1e21_V_per_m2": -1.37, "asymmetry": 0.0, "isotope": "133Cs", "quadrupole_coupling_size_MHz": 0.114, "highest_NQR_line_MHz": 0.024}, "Pa": {"Vzz_1e21_V_per_m2": null}, "U": {"Vzz_1e21_V_per_m2": 0.0}, "O1": {"Vzz_1e21_V_per_m2": 1.15, "asymmetry": 0.0, "Vzz_axis": "along ⟨100⟩ (towards a neighbouring Pa)", "isotope": "17O", "quadrupole_coupling_size_MHz": 0.709, "highest_NQR_line_MHz": 0.213}, "O2": {"Vzz_1e21_V_per_m2": 1.79, "asymmetry": 0.0, "Vzz_axis": "along ⟨100⟩ (along its bonds to Pa and U)", "isotope": "17O", "quadrupole_coupling_size_MHz": 1.1, "highest_NQR_line_MHz": 0.331}}}, "structure": {"cell": {"a": 8.838}, "sites": [["Cs", "8c", 0.25, 0.25, 0.25], ["Pa", "6b", 0, 0.5, 0.5], ["U", "2a", 0, 0, 0], ["O", "12d", 0.25, 0, 0.5], ["O", "12e", 0.2486, 0, 0]], "relaxed_in": "r²SCAN", "starting_structure": "a calculated one from the Alexandria database"}, "ground_state": {"method": "r²SCAN", "program": "dft", "energy_above_hull_meV_per_atom": 4, "magnetic_order": "ferromagnetic", "kind_of_order_is_decided_in_this_method": false}, "notes_on_the_results": {"notes": ["In 10²¹ V/m², Vzz comes out as +3.47 (asymmetry 0.00) at Pa. That isn't given as a value, since the f shell may be partly filled, and this calculation can't be relied on for which of its orbitals are filled.", "By Löwdin's projections, O1's p orbital along the axis of Vzz holds 1.53 electrons, and the two across it 1.61 each on average; O2's p orbital along the axis of Vzz holds 1.52 electrons, and the two across it 1.62 each on average. These counts move charge from anions to cations, so they compare only between sites with like neighbours, and to about 0.03 electron. In our tests an imbalance of under 0.2 electron followed the gradient poorly.", "The remaining notes are on the crystal's structure and ground state.", "The magnetic order is undecided, since the lowest states are too close to rank with confidence. The spins lie 7.7 Å or more apart and hardly couple, so they would be paramagnetic at all but the lowest temperatures."]}, "run_times": {"this_property": ["r²SCAN single point with electric field gradients (20 atoms, 6×6×6 k-mesh, spin-polarised): 29 s on 16 vCPUs (Intel Xeon).", "r²SCAN single point (20 atoms, 6×6×6 k-mesh, spin-polarised): 41 s on 16 vCPUs (Intel Xeon).", "Together these used 19 vCPU-minutes."]}}